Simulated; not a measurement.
{"formula": "Ag3Cu2PuO6", "space_group": "C2/m", "property": "effective masses", "method": {"name": "r²SCAN without spin–orbit coupling or phonons, as the bare bands' conductivity masses, averaged over each edge's carriers at 300 K", "program": "The DFT code and BoltzTraP2 26.3.1"}, "notes": ["A carrier's mass is the harmonic mean over directions.", "The distance to the next band is the least at one k-point, among the states within 0.1 eV of the edge.", "The moments are held in their order, which a real crystal may have lost at 300 K. Another order, even of nearly the same energy, can halve or double a heavy mass.", "Values are capped at 50 mₑ. A heavier mass is only rough, and the interpolation's noise can make it far too light.", "In reality an actinide's 5f bands are much changed by spin–orbit coupling and by correlation, which are left out, so the figures for any edge that is made of them are only a rough guide.", "The remaining notes are on the crystal's structure and ground state.", "r²SCAN binds monovalent Cu in oxides too weakly against divalent Cu and the metal, by about 0.1 eV for each Cu atom in our test against measurement. So it makes Cu₂O unstable against CuO and Cu, though the real one is stable.", "A partly filled 5f shell has several states in r²SCAN, and a calculation can end in one that is up to 0.1 eV per atom above the lowest, with another gap and another ranking of the magnetic orders.", "r²SCAN puts the filled 5f levels of plutonium too high and the empty ones too low, so the real gap may be much wider than r²SCAN's, as it was by 1.5 to 2 eV in our tests of three dioxides.", "With spin–orbit coupling a gap in r²SCAN is usually too narrow, so it needn't be nearer the real one than the gap without.", "r²SCAN can choose the wrong magnetic order, or give one to a crystal that really has none."], "caution": "Some of these results are doubtful; see the notes after them.", "values": {"electron_mass_mₑ": 33, "electron_masses_by_direction_mₑ": {"at 3° from a": 22, "along b": 26, "at 3° from the normal to the ab plane": "over 50"}, "electron_density_of_states_mass_mₑ": 25, "effective_density_of_conduction_states_at_300_K_per_cm3": 3.1e+21, "distance_to_the_next_conduction_band_of_its_spin_eV": 0.0, "hole_mass_mₑ": 4.4, "hole_masses_by_direction_mₑ": {"at 7° from a": 3.1, "along b": 3.7, "at 7° from the normal to the ab plane": 11}, "hole_density_of_states_mass_mₑ": 5.0, "effective_density_of_valence_states_at_300_K_per_cm3": 2.8e+20, "distance_to_the_next_valence_band_of_its_spin_eV": 0.14}, "structure": {"cell": {"a": 5.764, "b": 9.016, "c": 6.546, "beta": 104.68}, "sites": [["Ag", "2a", 0, 0, 0], ["Ag", "4g", 0, 0.3265, 0], ["Cu", "4h", 0, 0.1607, 0.5], ["Pu", "2d", 0, 0.5, 0.5], ["O", "4i", 0.0971, 0, 0.3353], ["O", "8j", 0.0754, 0.3227, 0.3226]], "relaxed_in": "r²SCAN", "starting_structure": "a calculated one from the Alexandria database"}, "ground_state": {"method": "r²SCAN", "program": "dft", "energy_above_hull_meV_per_atom": 62, "magnetic_order": "antiferromagnetic"}, "notes_on_the_results": {"notes": ["Electrons: 21.9 mₑ at 3° from a, 26.2 along b and 130 at 3° from the normal to the ab plane, with a harmonic mean of 32.9. Their density-of-states mass, with all bands and valleys, is 24.8 mₑ. At the edge's own wavevector, the next band of its spin lies 0.44 eV higher. Among the states within 0.1 eV of the edge, that vertical distance falls to zero.", "The gap of these bands, 0.73 eV, is well under HSE06's, 2.30, so their edges may be other states than the real ones, or have other shapes.", "The magnetic cell is twice as large as the crystal's primitive cell. That folds the bands, so the next band can be the same one, brought from another wavevector.", "The remaining notes are on the crystal's structure and ground state.", "The ground state's moments on plutonium are the spins alone, without the orbital moments that spin–orbit coupling brings. The real moments on plutonium, and their order, may be quite different, or they may vanish.", "The ground state's band edges weren't searched for again with spin–orbit coupling, so its gap with that may be too wide."], "on_the_method": {"known_error": "We have no test on magnets or on bands as narrow as its electrons' and holes', whose masses depend strongly on the functional, and whose real carriers often hop as small polarons."}}, "run_times": {"this_property": ["r²SCAN single point with band energies, 8 runs (24 atoms, 120 k-points, spin-polarised): from 86 s (bands at 2 k-points) to 4.7 min (bands at 297 k-points) on 16 vCPUs (Intel Xeon), summing to 27 min.", "BoltzTraP2, band interpolation and Boltzmann transport (24 atoms, 14 bands, 578 irreducible k-points): 8 s on 4 vCPUs (Intel Xeon).", "Together these used 7.2 vCPU-hours."]}}